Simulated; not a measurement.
{"formula": "Sc5Zr3", "space_group": "Pmm2", "property": "plasma frequency and Fermi velocity", "method": {"name": "r²SCAN", "program": "The DFT code and BoltzTraP2 26.3.1", "known_error": "In our tests on 28 metals, its plasma frequencies missed the measured ones by 13% in the median and were mostly too high, most of all in the magnets Fe and FeSn, at 1.7 and 2.6 times the measured."}, "notes": ["BoltzTraP2 interpolated the bands from 1722 irreducible k-points. The sums over the Fermi surface are at 300 K, without spin–orbit coupling. The plasma frequency is Drude's, unscreened. All electrons are taken to have one mean free path λ, which isn't calculated. Correlations that make electrons heavier are left out.", "These are the figures of the magnetic order that is given, and can change much with that order.", "The remaining notes are on the crystal's structure and ground state.", "r²SCAN can give a metal moments that are too large, or that the real one lacks, and can choose the wrong order."], "structure": {"cell": {"a": 3.263, "b": 5.203, "c": 11.42}, "sites": [["Sc", "1a", 0, 0, 0], ["Sc", "1a", 0, 0, 0.4879], ["Sc", "1b", 0, 0.5, 0.6529], ["Sc", "1c", 0.5, 0, 0.743], ["Sc", "1d", 0.5, 0.5, 0.9096], ["Zr", "1b", 0, 0.5, 0.1617], ["Zr", "1c", 0.5, 0, 0.2401], ["Zr", "1d", 0.5, 0.5, 0.4044]], "relaxed_in": "r²SCAN", "starting_structure": "a calculated one from the Alexandria database"}, "values": {"plasma_frequency_eV": 2.08, "rms_fermi_velocity_1e5_m_per_s": 2.1, "resistivity_times_mean_free_path_1e-16_ohm_m2": 26.0, "lowest_plasma_frequency_eV": 1.64, "highest_plasma_frequency_eV": 2.73, "resistivity_times_mean_free_path_along_best_axis_1e-16_ohm_m2": 16.0, "resistivity_times_mean_free_path_along_worst_axis_1e-16_ohm_m2": 40.0}, "ground_state": {"method": "r²SCAN", "program": "dft", "energy_above_hull_meV_per_atom": 17, "magnetic_order": "antiferromagnetic"}, "notes_on_the_results": {"notes": ["The plasma frequency is 2.73 eV along a, 1.68 along b and 1.64 along c, with a root mean square of 2.08. On their own k-mesh, these sums have 0.90 states per eV and atom at the Fermi level.", "The resistivity times λ is 16.0 × 10⁻¹⁶ Ω m² along a, 35.9 along b and 40.0 along c, with a harmonic mean of 26.0."]}, "run_times": {"this_property": ["r²SCAN single point with band energies, 12 runs (16 atoms, 256 k-points, spin-polarised): from 90 s (bands at 44 k-points) to 3.7 min (bands at 574 k-points) on 16 vCPUs, summing to 30 min.", "BoltzTraP2, band interpolation and Boltzmann transport, 5 runs (16 atoms): from 6 s (28 bands, 44 irreducible k-points) to 25 s (30 bands, 1,722 irreducible k-points) on 4 vCPUs (AMD EPYC), summing to 55 s.", "Together these used 8.2 vCPU-hours."]}}